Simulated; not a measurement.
{"material": "amorphous Ta₀.₇Ho₀.₃O₂.₂ on Ge", "family": "amorphous insulators on silicon, germanium and other cubic channels", "design": {"channel": "Ge", "host": "Ta", "guest": "Ho", "share": 0.3, "nitrogen": 0}, "what": "one periodic stack of amorphous Ta₀.₇Ho₀.₃O₂.₂ and Ge(001), with two interfaces", "formula": "Ho12Ta28Ge88O104", "method": "A stack is periodic, with two abrupt interfaces on Ge(001), and has no native oxide, interlayer, hydrogen or fixed charge. The insulator has just enough extra anions to take the electrons of the faces' cut bonds. The insulator was melted and quenched between the faces by the learned potential PET-MAD, with every mass set to 25 u, under restraints that keep the channel whole, its back bonds free of anions, the anions apart and the film unpolarised. Then r²SCAN relaxed it for up to about eight steps at one k-point, with the channel's inner planes held, and lined up the two sides by the potentials at their atoms. The insulator's edges are medians over 6 cells of the glass alone, which PET-MAD quenched and r²SCAN relaxed. They are from PBE0 with 1/ε∞ of exact exchange, in one snapshot of PET-MAD's zero-point and 300 K vibrations. The channel's edges are HSE06's at r²SCAN's lattice, with the valence edge raised as spin–orbit coupling raises r²SCAN's. The code is our DFT code, but for the channel's lattice and spin–orbit shift and the glass's ε∞, which are VASP's.", "check_against_measurements": {"summary": "This method failed its check, against internal photoemission from one group on 12 channels and photoemission from seven groups on silicon. Between channels, a change in the insulator's conduction edge over the channel's valence edge was 0.68 eV off (root mean square), where 0.5 was allowed and predicting no change gives 0.70. A change of insulator was 0.69 eV off for electrons, against 0.64, and 0.87 for holes, against 0.92. Without silica, both were about twice as far off as predicting no change. Against internal photoemission, the conduction edges of insulators other than silica lay 0.5 eV too low on silicon, on average, and 0.5 eV too high on germanium. Barriers for holes were 0.7 eV too high on average, and Al₂O₃'s and HfO₂'s on silicon 0.9 to 2.3 eV too high. Nine of the alloy channels weren't compared, SiGe among them. The channel's gap, which the barrier for electrons subtracts, is unchecked, as are the density, the permittivity and the bonds.", "properties": {}}, "known_limit": "Where our DFT code holds a lanthanide's 4f shell in the core, it uses pslibrary's PAW files with an added f projector. That projector was set by agreement with VASP, so a repeat in VASP isn't wholly independent.", "caveats": ["The potential feels no long-range field, and it sets where the ions near the interface end up, and so the interface's dipole. Melting eight pairs again in r²SCAN moved their mean barriers by up to 0.7 eV, and the standard errors leave that out.", "A stack has a gap if r²SCAN gives it over 0.3 eV at its one k-point. The others are averaged in, and the mean is unsound if they are the majority.", "The learned potential treated Ho as Y. DFT has Ho with its 4f shell in the core, so the edges leave out any 4f levels.", "By our own rule, a cell is partly crystallised if its cations' strongest Bragg peak is over half a perfect crystal's. Glassy ones have 0.15 to 0.4 of it, and some lie between.", "The hybrid's gaps of these glasses can miss those of real films by about 2 eV either way. Silica's is 9.9 eV against a measured 8.9 (Afanas'ev and Stesmans, 2000)."], "this_stack": {"electron_barrier_ev": 1.958, "hole_barrier_ev": 3.19, "r2scan_gap_at_one_k_point_ev": 1.015}, "mean_of_all_stacks": {"electron_barrier_ev": 1.82, "hole_barrier_ev": 3.329, "percent_with_a_gap": 100.0}, "partly_crystallised": false, "strongest_bragg_peak_of_the_cations": 0.272, "mean_atom_of_the_channel_faces": {"bonds_to_insulator_anions": 2.062, "bonds_to_insulator_cations": 0.0, "bonds_along_the_face": 0.0, "share_with_under_four_bonds": 0.0}, "largest_force_left_ev_angstrom": 0.103, "quench_ps": 13.8, "structure_from_learned_potential": {"lattice_angstrom": [[11.361, 0.0, 0.0], [0.0, 11.361, 0.0], [0.0, 0.0, 34.908]], "sites_fractional": [["Ge", 0.9863, 0.9773, 0.4073], ["Ge", 0.28, 0.2747, 0.4054], ["Ge", 0.0305, 0.5233, 0.4048], ["Ge", 0.2423, 0.7234, 0.401], ["Ge", 0.5275, 0.0115, 0.4074], ["Ge", 0.7254, 0.2307, 0.4052], ["Ge", 0.4748, 0.4947, 0.4044], ["Ge", 0.764, 0.7832, 0.4054], ["Ge", 0.1304, 0.3747, 0.3656], ["Ge", 0.381, 0.1215, 0.3684], ["Ge", 0.1268, 0.8719, 0.3666], ["Ge", 0.3728, 0.6191, 0.3591], ["Ge", 0.6219, 0.3802, 0.3676], ["Ge", 0.8777, 0.1245, 0.3679], ["Ge", 0.63, 0.8826, 0.3621], ["Ge", 0.8739, 0.629, 0.3694], ["Ge", 0.0006, 0.25, 0.327], ["Ge", 0.2511, 0.0009, 0.3273], ["Ge", 0.9988, 0.7495, 0.3263], ["Ge", 0.2468, 0.4955, 0.3224], ["Ge", 0.5007, 0.2506, 0.3264], ["Ge", 0.7556, 0.0063, 0.3241], ["Ge", 0.5024, 0.7522, 0.3246], ["Ge", 0.7513, 0.502, 0.3276], ["Ge", 0.125, 0.125, 0.2848], ["Ge", 0.375, 0.375, 0.2848], ["Ge", 0.125, 0.625, 0.2848], ["Ge", 0.375, 0.875, 0.2848], ["Ge", 0.625, 0.125, 0.2848], ["Ge", 0.875, 0.375, 0.2848], ["Ge", 0.625, 0.625, 0.2848], ["Ge", 0.875, 0.875, 0.2848], ["Ge", 0.0, 0.0, 0.2441], ["Ge", 0.25, 0.25, 0.2441], ["Ge", 0.0, 0.5, 0.2441], ["Ge", 0.25, 0.75, 0.2441], ["Ge", 0.5, 0.0, 0.2441], ["Ge", 0.75, 0.25, 0.2441], ["Ge", 0.5, 0.5, 0.2441], ["Ge", 0.75, 0.75, 0.2441], ["Ge", 0.125, 0.375, 0.2034], ["Ge", 0.375, 0.125, 0.2034], ["Ge", 0.125, 0.875, 0.2034], ["Ge", 0.375, 0.625, 0.2034], ["Ge", 0.625, 0.375, 0.2034], ["Ge", 0.875, 0.125, 0.2034], ["Ge", 0.625, 0.875, 0.2034], ["Ge", 0.875, 0.625, 0.2034], ["Ge", 0.0, 0.25, 0.1627], ["Ge", 0.25, 0.0, 0.1627], ["Ge", 0.0, 0.75, 0.1627], ["Ge", 0.25, 0.5, 0.1627], ["Ge", 0.5, 0.25, 0.1627], ["Ge", 0.75, 0.0, 0.1627], ["Ge", 0.5, 0.75, 0.1627], ["Ge", 0.75, 0.5, 0.1627], ["Ge", 0.125, 0.125, 0.122], ["Ge", 0.375, 0.375, 0.122], ["Ge", 0.125, 0.625, 0.122], ["Ge", 0.375, 0.875, 0.122], ["Ge", 0.625, 0.125, 0.122], ["Ge", 0.875, 0.375, 0.122], ["Ge", 0.625, 0.625, 0.122], ["Ge", 0.875, 0.875, 0.122], ["Ge", 0.0013, 0.996, 0.0787], ["Ge", 0.25, 0.2531, 0.0792], ["Ge", 0.0005, 0.4988, 0.0814], ["Ge", 0.2488, 0.7516, 0.0793], ["Ge", 0.4902, 0.006, 0.0798], ["Ge", 0.7524, 0.2476, 0.0813], ["Ge", 0.5029, 0.4937, 0.0799], ["Ge", 0.7457, 0.7538, 0.0803], ["Ge", 0.1071, 0.3604, 0.0398], ["Ge", 0.3765, 0.1363, 0.0344], ["Ge", 0.1282, 0.8779, 0.034], ["Ge", 0.3629, 0.6068, 0.0419], ["Ge", 0.634, 0.3698, 0.0383], ["Ge", 0.8671, 0.117, 0.0402], ["Ge", 0.6055, 0.8702, 0.0415], ["Ge", 0.8809, 0.6319, 0.0419], ["Ge", 0.9758, 0.2399, 0.9943], ["Ge", 0.2195, 0.0427, 0.9936], ["Ge", 0.0284, 0.716, 0.9966], ["Ge", 0.2247, 0.4934, 0.0003], ["Ge", 0.5432, 0.2255, 0.9925], ["Ge", 0.7241, 0.0006, 0.0029], ["Ge", 0.4838, 0.7315, 0.0024], ["Ge", 0.783, 0.4858, 0.0023], ["O", 0.9726, 0.55, 0.8954], ["O", 0.4185, 0.0456, 0.6681], ["O", 0.8751, 0.3757, 0.7313], ["O", 0.0567, 0.0325, 0.4488], ["O", 0.2449, 0.8102, 0.6539], ["O", 0.843, 0.1504, 0.5668], ["Ta", 0.9004, 0.9275, 0.6601], ["Ho", 0.9885, 0.28, 0.5658], ["Ta", 0.8781, 0.8785, 0.9242], ["O", 0.6701, 0.097, 0.7512], ["O", 0.3737, 0.1551, 0.5998], ["O", 0.3263, 0.6232, 0.594], ["O", 0.9843, 0.4505, 0.4479], ["Ta", 0.9048, 0.3422, 0.4792], ["O", 0.5841, 0.6452, 0.9755], ["O", 0.9212, 0.2166, 0.9466], ["O", 0.3477, 0.3968, 0.5606], ["Ta", 0.3483, 0.079, 0.902], ["O", 0.7598, 0.5224, 0.953], ["Ho", 0.2858, 0.9458, 0.8003], ["O", 0.4786, 0.5699, 0.8255], ["O", 0.4081, 0.3904, 0.8862], ["Ho", 0.9642, 0.7682, 0.8208], ["O", 0.101, 0.8674, 0.7891], ["O", 0.3884, 0.7813, 0.9656], ["Ta", 0.1321, 0.2448, 0.7646], ["O", 0.1884, 0.1359, 0.6612], ["O", 0.9221, 0.6035, 0.7952], ["O", 0.1062, 0.6674, 0.8471], ["O", 0.3423, 0.8855, 0.5715], ["O", 0.7881, 0.9717, 0.8925], ["O", 0.5439, 0.9194, 0.7149], ["O", 0.0339, 0.3355, 0.7922], ["O", 0.5351, 0.2986, 0.9478], ["O", 0.9024, 0.3929, 0.9877], ["O", 0.6214, 0.8342, 0.828], ["Ho", 0.0416, 0.4805, 0.8332], ["O", 0.4544, 0.9316, 0.9087], ["Ho", 0.4469, 0.9636, 0.5253], ["O", 0.1135, 0.1505, 0.9792], ["O", 0.6259, 0.1241, 0.4223], ["O", 0.116, 0.434, 0.5714], ["Ta", 0.1548, 0.1168, 0.484], ["O", 0.1365, 0.6251, 0.4217], ["Ta", 0.5787, 0.1679, 0.7965], ["O", 0.9504, 0.143, 0.858], ["O", 0.2777, 0.3443, 0.6319], ["O", 0.8768, 0.3969, 0.5266], ["O", 0.3795, 0.8111, 0.8517], ["O", 0.543, 0.2898, 0.836], ["Ta", 0.0205, 0.195, 0.6677], ["O", 0.0131, 0.9447, 0.7084], ["O", 0.8073, 0.9242, 0.6136], ["O", 0.2682, 0.0117, 0.9461], ["O", 0.1907, 0.6763, 0.7181], ["O", 0.9881, 0.0514, 0.639], ["Ta", 0.0085, 0.977, 0.7598], ["O", 0.5444, 0.5104, 0.6817], ["O", 0.4662, 0.052, 0.7995], ["Ho", 0.6859, 0.8808, 0.7565], ["Ta", 0.5019, 0.7548, 0.457], ["O", 0.882, 0.3764, 0.8533], ["Ho", 0.3761, 0.4046, 0.8178], ["O", 0.6364, 0.4728, 0.8938], ["O", 0.5009, 0.9329, 0.4501], ["O", 0.3531, 0.7559, 0.7842], ["Ho", 0.8805, 0.3958, 0.9196], ["O", 0.4883, 0.6699, 0.9018], ["O", 0.263, 0.2182, 0.9093], ["Ta", 0.2359, 0.3999, 0.907], ["Ta", 0.0793, 0.6749, 0.9007], ["O", 0.9347, 0.1314, 0.7606], ["Ta", 0.3959, 0.8806, 0.6943], ["Ho", 0.8446, 0.5578, 0.7423], ["Ta", 0.3375, 0.1877, 0.6527], ["O", 0.2234, 0.2215, 0.4498], ["O", 0.6914, 0.098, 0.8315], ["O", 0.771, 0.9461, 0.693], ["Ho", 0.6191, 0.0819, 0.6866], ["O", 0.6677, 0.277, 0.7059], ["O", 0.7307, 0.7356, 0.9086], ["Ta", 0.0915, 0.6776, 0.6742], ["O", 0.3431, 0.7676, 0.436], ["Ta", 0.8106, 0.2348, 0.7408], ["Ta", 0.3705, 0.7876, 0.9114], ["Ta", 0.5574, 0.3202, 0.8936], ["Ta", 0.2391, 0.4751, 0.6015], ["O", 0.6303, 0.1015, 0.9772], ["Ta", 0.5384, 0.3771, 0.7175], ["O", 0.1471, 0.5676, 0.6394], ["O", 0.262, 0.0063, 0.4944], ["O", 0.208, 0.7956, 0.9092], ["O", 0.5053, 0.5869, 0.4432], ["O", 0.2194, 0.5359, 0.7865], ["O", 0.759, 0.2688, 0.7928], ["O", 0.4244, 0.7151, 0.7081], ["O", 0.476, 0.8192, 0.6391], ["O", 0.0014, 0.9757, 0.9318], ["O", 0.1717, 0.1962, 0.5372], ["O", 0.9972, 0.2174, 0.4932], ["O", 0.4856, 0.7739, 0.5072], ["O", 0.212, 0.5654, 0.907], ["O", 0.286, 0.4172, 0.9615], ["Ho", 0.0646, 0.1443, 0.9123], ["O", 0.2997, 0.9275, 0.7321], ["O", 0.0031, 0.2956, 0.6281], ["O", 0.9567, 0.7952, 0.8812], ["O", 0.0781, 0.3494, 0.9122], ["O", 0.4987, 0.1429, 0.8895], ["O", 0.7261, 0.254, 0.8907], ["O", 0.1324, 0.6078, 0.9806], ["O", 0.7762, 0.2916, 0.4495], ["O", 0.1484, 0.0789, 0.7758], ["O", 0.7202, 0.7047, 0.7148], ["O", 0.5104, 0.2915, 0.7639], ["O", 0.7885, 0.9007, 0.9711], ["Ta", 0.4902, 0.728, 0.8203], ["O", 0.8694, 0.172, 0.69], ["O", 0.6697, 0.7556, 0.4441], ["Ta", 0.3027, 0.626, 0.7541], ["O", 0.6515, 0.4951, 0.7445], ["O", 0.2691, 0.0333, 0.8591], ["Ta", 0.7295, 0.0508, 0.5876], ["O", 0.3788, 0.3832, 0.422], ["O", 0.4229, 0.17, 0.5207], ["O", 0.2132, 0.3978, 0.8512], ["O", 0.437, 0.278, 0.6862], ["O", 0.9884, 0.7894, 0.65], ["O", 0.8722, 0.8927, 0.7767], ["Ta", 0.346, 0.7814, 0.6119], ["Ho", 0.6169, 0.9725, 0.873], ["O", 0.6181, 0.003, 0.552], ["O", 0.095, 0.2676, 0.7118], ["O", 0.4221, 0.5116, 0.7441], ["O", 0.2795, 0.2935, 0.7745], ["Ta", 0.3285, 0.2364, 0.5554], ["O", 0.973, 0.6015, 0.6975], ["O", 0.5687, 0.721, 0.769], ["Ta", 0.5752, 0.6308, 0.7204], ["Ta", 0.8189, 0.2269, 0.846], ["Ta", 0.638, 0.617, 0.9245], ["O", 0.8755, 0.879, 0.4236], ["O", 0.6527, 0.1246, 0.6269], ["O", 0.9773, 0.7374, 0.9491]]}, "structure_after_r2scan": {"lattice_angstrom": [[11.361, 0.0, 0.0], [0.0, 11.361, 0.0], [0.0, 0.0, 34.908]], "sites_fractional": [["Ge", 0.9826, 0.9761, 0.4088], ["Ge", 0.2806, 0.2777, 0.4048], ["Ge", 0.034, 0.5298, 0.4058], ["Ge", 0.2428, 0.7265, 0.402], ["Ge", 0.529, 0.0136, 0.4087], ["Ge", 0.7233, 0.2305, 0.4066], ["Ge", 0.4729, 0.4933, 0.406], ["Ge", 0.766, 0.7831, 0.4055], ["Ge", 0.1293, 0.378, 0.3665], ["Ge", 0.381, 0.122, 0.3693], ["Ge", 0.1264, 0.8746, 0.3679], ["Ge", 0.3724, 0.6196, 0.3605], ["Ge", 0.6219, 0.3805, 0.3689], ["Ge", 0.8765, 0.1255, 0.3695], ["Ge", 0.6302, 0.8831, 0.3632], ["Ge", 0.8758, 0.6295, 0.3698], ["Ge", 0.0002, 0.2503, 0.327], ["Ge", 0.2511, 0.0014, 0.327], ["Ge", 0.0001, 0.7507, 0.3263], ["Ge", 0.2474, 0.4962, 0.3225], ["Ge", 0.5012, 0.2509, 0.3266], ["Ge", 0.7555, 0.0067, 0.3243], ["Ge", 0.5023, 0.752, 0.3248], ["Ge", 0.7519, 0.5017, 0.3275], ["Ge", 0.125, 0.125, 0.2848], ["Ge", 0.375, 0.375, 0.2848], ["Ge", 0.125, 0.625, 0.2848], ["Ge", 0.375, 0.875, 0.2848], ["Ge", 0.625, 0.125, 0.2848], ["Ge", 0.875, 0.375, 0.2848], ["Ge", 0.625, 0.625, 0.2848], ["Ge", 0.875, 0.875, 0.2848], ["Ge", 0.0, 0.0, 0.2441], ["Ge", 0.25, 0.25, 0.2441], ["Ge", 0.0, 0.5, 0.2441], ["Ge", 0.25, 0.75, 0.2441], ["Ge", 0.5, 0.0, 0.2441], ["Ge", 0.75, 0.25, 0.2441], ["Ge", 0.5, 0.5, 0.2441], ["Ge", 0.75, 0.75, 0.2441], ["Ge", 0.125, 0.375, 0.2034], ["Ge", 0.375, 0.125, 0.2034], ["Ge", 0.125, 0.875, 0.2034], ["Ge", 0.375, 0.625, 0.2034], ["Ge", 0.625, 0.375, 0.2034], ["Ge", 0.875, 0.125, 0.2034], ["Ge", 0.625, 0.875, 0.2034], ["Ge", 0.875, 0.625, 0.2034], ["Ge", 0.0, 0.25, 0.1627], ["Ge", 0.25, 0.0, 0.1627], ["Ge", 0.0, 0.75, 0.1627], ["Ge", 0.25, 0.5, 0.1627], ["Ge", 0.5, 0.25, 0.1627], ["Ge", 0.75, 0.0, 0.1627], ["Ge", 0.5, 0.75, 0.1627], ["Ge", 0.75, 0.5, 0.1627], ["Ge", 0.125, 0.125, 0.122], ["Ge", 0.375, 0.375, 0.122], ["Ge", 0.125, 0.625, 0.122], ["Ge", 0.375, 0.875, 0.122], ["Ge", 0.625, 0.125, 0.122], ["Ge", 0.875, 0.375, 0.122], ["Ge", 0.625, 0.625, 0.122], ["Ge", 0.875, 0.875, 0.122], ["Ge", 0.0029, 0.9956, 0.0799], ["Ge", 0.2516, 0.2514, 0.0799], ["Ge", 0.0001, 0.4994, 0.0818], ["Ge", 0.2494, 0.7513, 0.0798], ["Ge", 0.4907, 0.0053, 0.0807], ["Ge", 0.7517, 0.2481, 0.0823], ["Ge", 0.5025, 0.4946, 0.0808], ["Ge", 0.7454, 0.7541, 0.0815], ["Ge", 0.1106, 0.3616, 0.0411], ["Ge", 0.3772, 0.134, 0.0348], ["Ge", 0.1287, 0.8783, 0.0347], ["Ge", 0.3648, 0.6085, 0.0423], ["Ge", 0.6324, 0.3703, 0.0394], ["Ge", 0.8705, 0.1192, 0.0422], ["Ge", 0.6075, 0.8711, 0.0429], ["Ge", 0.8785, 0.6336, 0.0428], ["Ge", 0.9783, 0.2439, 0.9979], ["Ge", 0.2194, 0.0421, 0.9949], ["Ge", 0.0269, 0.7179, 0.9992], ["Ge", 0.2266, 0.4936, 0.0022], ["Ge", 0.545, 0.224, 0.9947], ["Ge", 0.7295, 0.001, 0.0066], ["Ge", 0.486, 0.7352, 0.0044], ["Ge", 0.7835, 0.484, 0.0053], ["O", 0.9678, 0.5497, 0.8983], ["O", 0.4194, 0.0588, 0.6664], ["O", 0.8692, 0.3847, 0.7397], ["O", 0.0531, 0.027, 0.4516], ["O", 0.2707, 0.8455, 0.6497], ["O", 0.8511, 0.1576, 0.5679], ["Ta", 0.9011, 0.9318, 0.6594], ["Ho", 0.9936, 0.2892, 0.5629], ["Ta", 0.8729, 0.8783, 0.9268], ["O", 0.6673, 0.1048, 0.7504], ["O", 0.3643, 0.1675, 0.5994], ["O", 0.3274, 0.6344, 0.5944], ["O", 0.9835, 0.4607, 0.4491], ["Ta", 0.9042, 0.3492, 0.4786], ["O", 0.5899, 0.6426, 0.9811], ["O", 0.9212, 0.2206, 0.9504], ["O", 0.3535, 0.4008, 0.5619], ["Ta", 0.3409, 0.0755, 0.9011], ["O", 0.755, 0.5121, 0.956], ["Ho", 0.2825, 0.9562, 0.7967], ["O", 0.4852, 0.5724, 0.8255], ["O", 0.4031, 0.3904, 0.8878], ["Ho", 0.9627, 0.7726, 0.8219], ["O", 0.0976, 0.8758, 0.7915], ["O", 0.3925, 0.7925, 0.9686], ["Ta", 0.1306, 0.2521, 0.7645], ["O", 0.1918, 0.1516, 0.6649], ["O", 0.9209, 0.6073, 0.7967], ["O", 0.1001, 0.6685, 0.8487], ["O", 0.37, 0.9006, 0.569], ["O", 0.7722, 0.9755, 0.9004], ["O", 0.5464, 0.9313, 0.71], ["O", 0.0369, 0.33, 0.7973], ["O", 0.5342, 0.2958, 0.9496], ["O", 0.9067, 0.3964, 0.9917], ["O", 0.6101, 0.8254, 0.8376], ["Ho", 0.0327, 0.4831, 0.8351], ["O", 0.4466, 0.9285, 0.9084], ["Ho", 0.4602, 0.9722, 0.519], ["O", 0.1122, 0.1502, 0.9825], ["O", 0.6252, 0.1253, 0.4258], ["O", 0.1211, 0.4412, 0.5709], ["Ta", 0.153, 0.1185, 0.4832], ["O", 0.1391, 0.6297, 0.4246], ["Ta", 0.5769, 0.1735, 0.7968], ["O", 0.9428, 0.1436, 0.862], ["O", 0.2846, 0.3631, 0.6348], ["O", 0.8785, 0.4003, 0.5268], ["O", 0.3734, 0.7863, 0.8558], ["O", 0.537, 0.2904, 0.8375], ["Ta", 0.0227, 0.2095, 0.6677], ["O", 0.0065, 0.9382, 0.7101], ["O", 0.814, 0.9315, 0.6123], ["O", 0.2646, 0.0154, 0.9469], ["O", 0.1787, 0.6853, 0.7158], ["O", 0.9936, 0.0571, 0.6435], ["Ta", 0.0034, 0.98, 0.7604], ["O", 0.5442, 0.5207, 0.6822], ["O", 0.4624, 0.0588, 0.7986], ["Ho", 0.6906, 0.8915, 0.7481], ["Ta", 0.5027, 0.7524, 0.4573], ["O", 0.8769, 0.3776, 0.8561], ["Ho", 0.374, 0.413, 0.8189], ["O", 0.6323, 0.4693, 0.897], ["O", 0.503, 0.9363, 0.4523], ["O", 0.3466, 0.7652, 0.7842], ["Ho", 0.8781, 0.3941, 0.9217], ["O", 0.479, 0.6559, 0.9115], ["O", 0.2542, 0.2158, 0.9077], ["Ta", 0.2314, 0.4001, 0.9073], ["Ta", 0.0736, 0.6762, 0.9021], ["O", 0.9311, 0.1344, 0.7615], ["Ta", 0.3924, 0.8947, 0.6904], ["Ho", 0.8357, 0.566, 0.7448], ["Ta", 0.3371, 0.2043, 0.6521], ["O", 0.2216, 0.2208, 0.449], ["O", 0.6831, 0.0986, 0.8332], ["O", 0.7725, 0.9621, 0.6917], ["Ho", 0.61, 0.0993, 0.6846], ["O", 0.6687, 0.2898, 0.7074], ["O", 0.7282, 0.7338, 0.9153], ["Ta", 0.0736, 0.6643, 0.6744], ["O", 0.3445, 0.772, 0.4371], ["Ta", 0.8079, 0.2396, 0.7416], ["Ta", 0.3664, 0.7816, 0.9134], ["Ta", 0.5526, 0.3196, 0.8953], ["Ta", 0.2457, 0.4847, 0.5997], ["O", 0.636, 0.1025, 0.981], ["Ta", 0.5389, 0.3883, 0.7188], ["O", 0.1449, 0.568, 0.6391], ["O", 0.267, 0.0168, 0.4961], ["O", 0.2036, 0.7919, 0.9148], ["O", 0.5014, 0.5842, 0.4458], ["O", 0.2211, 0.5476, 0.7856], ["O", 0.7539, 0.2667, 0.7947], ["O", 0.419, 0.7283, 0.7079], ["O", 0.4959, 0.8175, 0.6375], ["O", 0.9958, 0.9774, 0.9334], ["O", 0.1745, 0.2023, 0.5371], ["O", 0.0018, 0.2274, 0.4932], ["O", 0.4916, 0.7762, 0.5076], ["O", 0.2021, 0.5653, 0.9106], ["O", 0.2802, 0.4158, 0.9625], ["Ho", 0.0589, 0.1462, 0.9156], ["O", 0.3046, 0.9383, 0.7308], ["O", 0.0058, 0.3017, 0.6261], ["O", 0.9488, 0.7975, 0.8825], ["O", 0.0734, 0.3493, 0.9125], ["O", 0.4916, 0.1425, 0.8921], ["O", 0.721, 0.252, 0.8925], ["O", 0.1312, 0.609, 0.9862], ["O", 0.7747, 0.2942, 0.4507], ["O", 0.1476, 0.0847, 0.7734], ["O", 0.718, 0.7153, 0.7138], ["O", 0.5109, 0.3055, 0.7656], ["O", 0.801, 0.8971, 0.9774], ["Ta", 0.487, 0.7305, 0.8196], ["O", 0.8728, 0.1923, 0.6909], ["O", 0.6682, 0.7538, 0.4435], ["Ta", 0.2974, 0.639, 0.752], ["O", 0.6456, 0.5104, 0.7456], ["O", 0.2702, 0.0262, 0.8568], ["Ta", 0.7351, 0.0574, 0.5858], ["O", 0.3769, 0.3833, 0.4248], ["O", 0.437, 0.1757, 0.5209], ["O", 0.2105, 0.4132, 0.852], ["O", 0.4444, 0.2816, 0.6872], ["O", 0.9834, 0.7867, 0.6517], ["O", 0.8676, 0.8961, 0.7782], ["Ta", 0.3666, 0.7948, 0.6084], ["Ho", 0.6097, 0.9772, 0.8752], ["O", 0.6285, 0.01, 0.5492], ["O", 0.0889, 0.2877, 0.7127], ["O", 0.4197, 0.5266, 0.7434], ["O", 0.2766, 0.3024, 0.7761], ["Ta", 0.3327, 0.2413, 0.5526], ["O", 0.9594, 0.5833, 0.6975], ["O", 0.5697, 0.7401, 0.7681], ["Ta", 0.5693, 0.645, 0.7191], ["Ta", 0.8138, 0.228, 0.8478], ["Ta", 0.6348, 0.6131, 0.9288], ["O", 0.8744, 0.8773, 0.4265], ["O", 0.6563, 0.1273, 0.6257], ["O", 0.977, 0.7379, 0.9515]]}, "definitions": "The barrier for holes is the channel's valence edge less the insulator's, and that for electrons is the insulator's conduction edge less the channel's. By our own rule, the glass's valence edge passes over one filled level for every 20 anions, which in oxides usually puts it 0.2 to 0.7 eV under the highest, and with nitrogen can put it further. Its conduction edge passes over up to as many empty levels that are spread over fewer than ten atoms.", "run_times": ["r²SCAN and HSE06 on the channel's crystal in our DFT code (8 atoms): 44 s on 16 vCPUs (Intel Xeon).", "melt, quench and vibrations of the glass with PET-MAD, 6 runs (96 atoms): 1,197 to 1,975 s each on 4 vCPUs (AMD EPYC).", "r²SCAN relaxation of the glass in our DFT code, 6 runs (96 atoms): 202 to 640 s each on 16 vCPUs (AMD EPYC, Intel Xeon).", "levels of the glass in our DFT code, once with HSE06 and twice with dielectric-dependent PBE0, 6 runs (96 atoms): 179 to 404 s each on 16 vCPUs (AMD EPYC, Intel Xeon).", "melt and quench of the insulator on the channel with PET-MAD, 10 runs (232 atoms): 652 to 1,073 s each on 16 vCPUs (AMD EPYC, Intel Xeon).", "r²SCAN relaxation of the stack in our DFT code, 10 runs (232 atoms): 427 to 1,250 s each on 16 vCPUs (AMD EPYC, Intel Xeon)."]}